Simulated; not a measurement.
{"molecule": "WH2F2", "what": "How difluorodihydridotungsten ionises, takes up an electron and breaks into ions, in the gas", "formula": "H2F2W", "about": "Each species is calculated as one molecule in vacuum, in its lowest form found. Molecules are chosen to fill series, and some have never been made.", "series": ["The ions of MH2F2, in the gas", "The ions of WH2X2, in the gas", "The ions of WHₙF2, in the gas", "The ions of WH₄₋ₙFₙ, in the gas", "The ions of WH2Fₙ, in the gas", "Ions by the loss of H from MH2F2, in the gas", "Ions by the loss of H from WH2X2, in the gas", "Ions by the loss of H from WH₄₋ₙFₙ, in the gas", "Ions by the loss of H from WH2Fₙ, in the gas", "Ions by the loss of F from MH2F2, in the gas", "Ions by the loss of X from WH2X2, in the gas", "Ions by the loss of F from WHₙF2, in the gas", "Ions by the loss of F from WH₄₋ₙFₙ, in the gas", "Ions by the loss of F from WH2Fₙ, in the gas"], "method": {"program": "PySCF 2.15.1, with density fitting. Our own code converges most of its orbitals, by direct minimisation, moves the atoms, and does some of its sums in a faster order.", "structures": "Relaxed in ωB97X-D3(BJ) and def2-TZVP (def2-SVP on C and H past 12 atoms), with core potentials beyond Kr, and with diffuse s and p functions for an anion. Differences of its forces gave the harmonic vibrations. Hirshfeld's charges and spins rest on spherical, spin-restricted Hartree–Fock atoms in their ground configurations, with fractional fillings.", "search": "A neutral's shapes, conformers and spins were searched with the learned potential OrbMol-v2, and then with DFT. Each ion was relaxed in its likely spins, first in def2-SVP, from the neutral's structure, from forms that the potential proposed and, with up to 8 atoms, from stretched and bent ones. It's the lowest form that any start reached, even if its bonds changed. Other isomers weren't searched for, and may lie lower.", "energies": "Differences of single points on those structures, with all electrons and scalar relativity (X2C), in x2c-TZVPPall with diffuse s, p and d functions (on H, x2c-TZVPall with a diffuse s). Each electronic state is the lowest found in ωB97X-D3(BJ), and the other methods start from it. Open shells are unrestricted, and so is a singlet where that was found to lower it. The main method is ωB97M-V, whose VV10 term is added after convergence, and B2GP-PLYP is a double hybrid. Each species has the spin that is lowest in ωB97M-V, unless all three other functionals put another lower. PBE0, and r²SCAN more so, tend to spread a hole or an extra electron too widely, which makes such ions too stable. An anion counts only if it holds its electron, in ωB97M-V and at its own structure, since the energy of one that doesn't depends on the basis.", "CCSD(T)": "On BHandHLYP's determinant of the same state, in x2c-QZVPPall with diffuse s to f functions (on H, x2c-TZVPPall with diffuse s and p). The empty orbitals are cut to the natural ones with fillings over about 10⁻⁴, and MP2 adds the rest. The valence is correlated, with the outer core of groups 1 to 12 and the filled d shell of groups 13 and 14. It isn't extrapolated to a complete basis.", "shared_terms": "Every method's value includes the same spin–orbit shift, from two-component X2C with Boettger's screening, in a split-valence basis, with 30% exact and 70% non-collinear Slater exchange, whose spin part is scaled where a transition metal's spin would otherwise change. In tests that scaling itself lowered a state by up to 0.14 eV (2% of an ionisation energy), and which states had it isn't recorded. The shift can also miss much of a degenerate level's lowering, which matters most in small radicals of heavy metals. Adiabatic values and thresholds are for 0 K, with the same unscaled zero-point energies. Vertical ones have none. An affinity is positive where the anion lies below the neutral."}, "checks_against_measurements": ["On 24 measured vertical ionisation energies of transition metals' compounds (d⁰ and d¹⁰ halides and oxides, metallocenes and two carbonyls), ωB97M-V is off by a mean of 0.22 eV (2.3%), which passes the limit of 5% that was set beforehand, as do its trends. It had no case like this one, so this counts as unchecked.", "On 23 measured adiabatic ionisation energies of transition metals' compounds (small oxides, carbonyls, Cp compounds and three monofluorides), ωB97M-V is off by a mean of 0.22 eV (2.9%), which passes the limit of 5% that was set beforehand, as do its trends. It had no case like this one, so this counts as unchecked.", "On 36 measured adiabatic electron affinities of transition metals' compounds (mostly oxides and carbonyls, with only two halides), ωB97M-V is off by a mean of 0.20 eV (9.8%), which passes the limit of 12% that was set beforehand, as do its trends. It had no case like this one, so this counts as unchecked.", "On 14 measured vertical detachment energies (two thirds of them of metal halides' closed-shell anions), ωB97M-V is off by a mean of 0.13 eV (2.7%), but that is too few to judge. It gave no value for 1 more. Its mean signed error is -2.0%, and its largest is 0.22 eV. Its differences between related molecules are 17% off, and 5 of the 5 that are clearly not zero have the right sign. The other methods' mean errors are PBE0-D3(BJ) 11.1% on 14, r²SCAN-D4 15.0% on 14, B2GP-PLYP-D3(BJ) 5.4% on 14, CCSD(T) 1.2% on 14.", "On 16 measured thresholds of dissociative ionisation (of halomethanes, three hydrides and three carbonyls), ωB97M-V is off by a mean of 0.25 eV (2.1%), which passes the limit of 3% that was set beforehand, as do its trends. It had no case like this one, so this counts as unchecked.", "Vertical affinities and the other thresholds have no check of their own."], "check_of_the_search": "120 of these molecules, of up to 25 atoms, were drawn at random and calculated again from other starts, with twice the search. Of 63 main-group ones, 59 kept their ionisation energies and adiabatic affinity within 0.05 eV (about 0.5% of an ionisation energy), and in 1 a value changed by over 0.2 eV or only one search found the ion. Of 57 with a transition metal, 54 kept their ionisation energies and adiabatic affinity within 0.05 eV (about 0.5% of an ionisation energy), and in none a value changed by over 0.2 eV or only one search found the ion.", "check_in_a_second_code": "Psi4 1.11 repeated ωB97M-V's single points for 56 small molecules drawn at random, from its own first guess and with no search for the electronic state. Of 99 adiabatic ionisation energies and affinities, 88 agree within 0.02 eV (about 0.2% of an ionisation energy, or 1% of an affinity), and 9 differ by over 0.1 eV. In 8 of those Psi4's total energies are the higher, as they would be if it stopped in a higher state. The median difference is 0.3 meV. ", "doubts": ["Some of these results are doubtful; see the notes after them."], "ionisation": {"vertical_ionisation_energy": {"eV": {"ωB97M-V": 8.85, "PBE0-D3(BJ)": 8.85, "r²SCAN-D4": 8.74, "B2GP-PLYP-D3(BJ)": 8.76, "CCSD(T)": 8.77}, "agreement": "They agree on its sign, and span 0.11 eV (1% of ωB97M-V's).", "of_which_eV": {"spin–orbit": 0.01}}, "adiabatic_ionisation_energy": {"eV": {"ωB97M-V": 8.32, "PBE0-D3(BJ)": 8.31, "r²SCAN-D4": 8.22, "B2GP-PLYP-D3(BJ)": 8.24, "CCSD(T)": 8.27}, "agreement": "They agree on its sign, and span 0.10 eV (1% of ωB97M-V's).", "of_which_eV": {"zero-point": 0.05, "spin–orbit": 0.0}}, "the_ion's_relaxation_from_the_neutral's_structure_in_ωB97M-V_eV": -0.56, "the_orbital_that_is_emptied_in_ωB97M-V": {"percent_on": {"W 5d": 81, "F 2p": 16}, "rms_radius_Å": 1.2, "without_that_electron_it_is_a": "doublet"}}, "attachment": {"vertical_electron_affinity": {"eV": {"ωB97M-V": 0.75, "PBE0-D3(BJ)": 0.67, "r²SCAN-D4": 0.61, "B2GP-PLYP-D3(BJ)": 0.7, "CCSD(T)": 0.79}, "agreement": "They agree on its sign, and span 0.18 eV (24% of ωB97M-V's).", "of_which_eV": {"spin–orbit": 0.07}}, "adiabatic_electron_affinity": {"eV": {"ωB97M-V": 0.92, "PBE0-D3(BJ)": 0.92, "r²SCAN-D4": 0.87, "B2GP-PLYP-D3(BJ)": 0.87, "CCSD(T)": 0.98}, "agreement": "They agree on its sign, and span 0.11 eV (12% of ωB97M-V's).", "of_which_eV": {"zero-point": 0.05, "spin–orbit": -0.02}}, "anion's_vertical_detachment_energy": {"eV": {"ωB97M-V": 1.95, "PBE0-D3(BJ)": 1.95, "r²SCAN-D4": 1.87, "B2GP-PLYP-D3(BJ)": 1.88, "CCSD(T)": 1.94}, "agreement": "They agree on its sign, and span 0.08 eV (4% of ωB97M-V's).", "of_which_eV": {"spin–orbit": 0.0}}, "the_ion's_relaxation_from_the_neutral's_structure_in_ωB97M-V_eV": -0.21, "the_extra_electron's_orbital_in_the_relaxed_anion_in_ωB97M-V": {"percent_on": {"W 5d": 78, "F 2p": 9, "H 1s": 7, "beyond the free atoms' filled and partly filled shells": 4}, "rms_radius_Å": 1.4, "without_that_electron_it_is_a": "triplet"}}, "breaking": {"a_threshold_is": "The least energy that an electron has to bring, for two parts at rest in their lowest forms. An ion can appear later than that, since no barrier or rate of breaking is calculated, and attachment happens only at the molecule's resonances, which aren't calculated either. A negative threshold means that the step gives out energy. To break a bond into neutrals or an ion pair, an electron usually has to excite the molecule first, which can take several eV more than the energy given. Only the breaks that are listed were calculated, and another, such as one within a ligand or the loss of H2 or HX, may need less.", "breaks": [{"parts": [{"species": "WHF2", "name": "difluorohydridotungsten", "spins": {"WHF2": "quartet", "WHF2⁺": "triplet", "WHF2⁻": "triplet"}, "in_ωB97M-V_eV": {"adiabatic ionisation energy": 8.21, "adiabatic electron affinity": 1.19}}, {"species": "H", "name": "hydrogen atom", "spins": {"H": "doublet", "H⁺": "singlet", "H⁻": "singlet"}, "in_ωB97M-V_eV": {"adiabatic ionisation energy": 13.45, "adiabatic electron affinity": 0.76}}], "thresholds": [{"bond dissociation energy at 0 K": "WH2F2 → WHF2 + H", "eV": {"ωB97M-V": 3.01, "PBE0-D3(BJ)": 2.87, "r²SCAN-D4": 3.0, "B2GP-PLYP-D3(BJ)": 2.93, "CCSD(T)": 2.94}, "agreement": "They agree on its sign, and span 0.14 eV (5% of ωB97M-V's).", "of_which_eV": {"zero-point": -0.19, "spin–orbit": 0.02}}, {"dissociative ionisation": "e⁻ + WH2F2 → WHF2⁺ + H + 2 e⁻", "eV": {"ωB97M-V": 11.22, "PBE0-D3(BJ)": 11.1, "r²SCAN-D4": 11.13, "B2GP-PLYP-D3(BJ)": 11.07, "CCSD(T)": 11.13}, "agreement": "They agree on its sign, and span 0.15 eV (1% of ωB97M-V's).", "of_which_eV": {"zero-point": -0.16, "spin–orbit": -0.01}, "dissociation_energy_of_WH2F2⁺_into_these_in_ωB97M-V_eV": 2.9}, {"dissociative ionisation": "e⁻ + WH2F2 → WHF2 + H⁺ + 2 e⁻", "eV": {"ωB97M-V": 16.46, "PBE0-D3(BJ)": 16.51, "r²SCAN-D4": 16.61, "B2GP-PLYP-D3(BJ)": 16.5, "CCSD(T)": 16.54}, "agreement": "They agree on its sign, and span 0.15 eV (1% of ωB97M-V's).", "of_which_eV": {"zero-point": -0.19, "spin–orbit": 0.02}, "dissociation_energy_of_WH2F2⁺_into_these_in_ωB97M-V_eV": 8.14}, {"dissociative attachment": "e⁻ + WH2F2 → WHF2⁻ + H", "eV": {"ωB97M-V": 1.82, "PBE0-D3(BJ)": 1.86, "r²SCAN-D4": 1.96, "B2GP-PLYP-D3(BJ)": 1.76, "CCSD(T)": 1.71}, "agreement": "They agree on its sign, and span 0.25 eV (14% of ωB97M-V's).", "of_which_eV": {"zero-point": -0.22, "spin–orbit": -0.17}, "dissociation_energy_of_WH2F2⁻_into_these_in_ωB97M-V_eV": 2.74}, {"dissociative attachment": "e⁻ + WH2F2 → WHF2 + H⁻", "eV": {"ωB97M-V": 2.25, "PBE0-D3(BJ)": 2.29, "r²SCAN-D4": 2.33, "B2GP-PLYP-D3(BJ)": 2.42, "CCSD(T)": 2.22}, "agreement": "They agree on its sign, and span 0.20 eV (9% of ωB97M-V's).", "of_which_eV": {"zero-point": -0.19, "spin–orbit": 0.02}, "dissociation_energy_of_WH2F2⁻_into_these_in_ωB97M-V_eV": 3.17}, {"ion pair": "e⁻ + WH2F2 → WHF2⁺ + H⁻ + e⁻", "eV": {"ωB97M-V": 10.46, "PBE0-D3(BJ)": 10.52, "r²SCAN-D4": 10.45, "B2GP-PLYP-D3(BJ)": 10.56, "CCSD(T)": 10.4}, "agreement": "They agree on its sign, and span 0.16 eV (2% of ωB97M-V's).", "of_which_eV": {"zero-point": -0.16, "spin–orbit": -0.01}}]}, {"parts": [{"species": "WH2F", "name": "fluorodihydridotungsten", "spins": {"WH2F": "quartet", "WH2F⁺": "triplet", "WH2F⁻": "quintet"}, "in_ωB97M-V_eV": {"adiabatic ionisation energy": 8.51, "adiabatic electron affinity": 1.0}}, {"species": "F", "name": "fluorine atom", "spins": {"F": "doublet", "F⁺": "triplet", "F⁻": "singlet"}, "in_ωB97M-V_eV": {"adiabatic ionisation energy": 17.43, "adiabatic electron affinity": 3.34}}], "thresholds": [{"bond dissociation energy at 0 K": "WH2F2 → WH2F + F", "eV": {"ωB97M-V": 5.83, "PBE0-D3(BJ)": 5.68, "r²SCAN-D4": 5.88, "B2GP-PLYP-D3(BJ)": 5.83, "CCSD(T)": 5.77}, "agreement": "They agree on its sign, and span 0.20 eV (3% of ωB97M-V's).", "of_which_eV": {"zero-point": -0.08, "spin–orbit": 0.02}}, {"dissociative ionisation": "e⁻ + WH2F2 → WH2F⁺ + F + 2 e⁻", "eV": {"ωB97M-V": 14.34, "PBE0-D3(BJ)": 14.22, "r²SCAN-D4": 14.39, "B2GP-PLYP-D3(BJ)": 14.3, "CCSD(T)": 14.28}, "agreement": "They agree on its sign, and span 0.17 eV (1% of ωB97M-V's).", "of_which_eV": {"zero-point": -0.05, "spin–orbit": -0.04}, "dissociation_energy_of_WH2F2⁺_into_these_in_ωB97M-V_eV": 6.02}, {"dissociative ionisation": "e⁻ + WH2F2 → WH2F + F⁺ + 2 e⁻", "eV": {"ωB97M-V": 23.26, "PBE0-D3(BJ)": 23.11, "r²SCAN-D4": 23.41, "B2GP-PLYP-D3(BJ)": 23.2, "CCSD(T)": 23.1}, "agreement": "They agree on its sign, and span 0.31 eV (1% of ωB97M-V's).", "of_which_eV": {"zero-point": -0.08, "spin–orbit": 0.02}, "dissociation_energy_of_WH2F2⁺_into_these_in_ωB97M-V_eV": 14.94}, {"dissociative attachment": "e⁻ + WH2F2 → WH2F⁻ + F", "eV": {"ωB97M-V": 4.83, "PBE0-D3(BJ)": 4.63, "r²SCAN-D4": 4.87, "B2GP-PLYP-D3(BJ)": 4.87, "CCSD(T)": 4.67}, "agreement": "They agree on its sign, and span 0.24 eV (5% of ωB97M-V's).", "of_which_eV": {"zero-point": -0.14, "spin–orbit": 0.07}, "dissociation_energy_of_WH2F2⁻_into_these_in_ωB97M-V_eV": 5.76}, {"dissociative attachment": "e⁻ + WH2F2 → WH2F + F⁻", "eV": {"ωB97M-V": 2.5, "PBE0-D3(BJ)": 2.46, "r²SCAN-D4": 2.6, "B2GP-PLYP-D3(BJ)": 2.48, "CCSD(T)": 2.43}, "agreement": "They agree on its sign, and span 0.17 eV (7% of ωB97M-V's).", "of_which_eV": {"zero-point": -0.08, "spin–orbit": 0.02}, "dissociation_energy_of_WH2F2⁻_into_these_in_ωB97M-V_eV": 3.42}, {"ion pair": "e⁻ + WH2F2 → WH2F⁺ + F⁻ + e⁻", "eV": {"ωB97M-V": 11.0, "PBE0-D3(BJ)": 11.0, "r²SCAN-D4": 11.11, "B2GP-PLYP-D3(BJ)": 10.94, "CCSD(T)": 10.94}, "agreement": "They agree on its sign, and span 0.17 eV (2% of ωB97M-V's).", "of_which_eV": {"zero-point": -0.05, "spin–orbit": -0.04}}]}], "notes": ["In ωB97M-V the lowest dissociative ionisation here is e⁻ + WH2F2 → WHF2⁺ + H + 2 e⁻, at 11.22 eV. It's the lowest in the other methods too.", "In ωB97M-V the lowest dissociative attachment here is e⁻ + WH2F2 → WHF2⁻ + H, at 1.82 eV. It's the lowest in the other methods too."]}, "structures": [{"species": "WH2F2", "spin": "triplet", "⟨S²⟩_in_ωB97M-V": 2.01, "spins_relaxed": ["singlet", "triplet"], "electronic_energies_of_other_low_spins_over_this_one_eV": {"singlet": {"ωB97M-V": 0.0, "PBE0-D3(BJ)": 0.07, "r²SCAN-D4": 0.08, "B2GP-PLYP-D3(BJ)": 0.02, "note": "This is a mixture of spins (⟨S²⟩ is 0.34 in ωB97M-V), so the pure singlet's gap may differ much."}}, "starts_relaxed": {"by the learned potential": 34, "by DFT": 10}, "in_ωB97X-D3(BJ)": {"parts": [{"part": "W", "count": 1, "Hirshfeld_charge_e": 0.62, "Hirshfeld_spin": 1.77}, {"part": "H", "count": 2, "distances_Å": {"W–H": 1.695}, "Hirshfeld_charge_e": -0.1, "Hirshfeld_spin": 0.03}, {"part": "F", "count": 2, "distances_Å": {"W–F": 1.865}, "Hirshfeld_charge_e": -0.21, "Hirshfeld_spin": 0.09}], "angles_degrees": {"F–W–F": [120], "F–W–H": [110], "H–W–H": [92]}, "zero_point_energy_eV": 0.458, "harmonic_wavenumbers_cm⁻¹": "157 244 462 501 519 673 697 2045 2088", "atoms_Å": "W 0.000 0.000 0.000; H 1.024 -1.314 -0.309; H 1.308 1.066 0.157; F -0.857 -0.221 1.641; F -0.996 0.417 -1.520"}}, {"species": "WH2F2⁺", "spin": "doublet", "⟨S²⟩_in_ωB97M-V": 0.75, "starts_relaxed": {"by the learned potential": 26, "by DFT": 9}, "in_ωB97X-D3(BJ)": {"parts": [{"part": "W", "count": 1, "Hirshfeld_charge_e": 1.08, "Hirshfeld_spin": 0.96}, {"part": "H", "count": 2, "distances_Å": {"W–H": 1.666}, "Hirshfeld_charge_e": 0.02, "Hirshfeld_spin": 0.02}, {"part": "F", "count": 2, "distances_Å": {"W–F": 1.78}, "Hirshfeld_charge_e": -0.06, "Hirshfeld_spin": 0.01}], "angles_degrees": {"F–W–F": [139], "F–W–H": [105], "H–W–H": [83]}, "zero_point_energy_eV": 0.504, "harmonic_wavenumbers_cm⁻¹": "180 204 361 668 678 823 844 2174 2200", "atoms_Å": "W 0.000 0.000 0.000; H 1.119 0.312 1.193; H 0.490 1.494 -0.548; F 0.783 -1.173 -1.085; F -1.584 0.278 0.761"}}, {"species": "WH2F2⁻", "spin": "quartet", "⟨S²⟩_in_ωB97M-V": 3.76, "spins_relaxed": ["doublet", "quartet"], "electronic_energies_of_other_low_spins_over_this_one_eV": {"doublet": {"ωB97M-V": 0.09, "PBE0-D3(BJ)": 0.23, "r²SCAN-D4": 0.24, "B2GP-PLYP-D3(BJ)": 0.1}}, "starts_relaxed": {"by the learned potential": 44, "by DFT": 20}, "in_ωB97X-D3(BJ)": {"parts": [{"part": "W", "count": 1, "Hirshfeld_charge_e": 0.1, "Hirshfeld_spin": 2.7}, {"part": "H", "count": 2, "distances_Å": {"W–H": 1.755}, "Hirshfeld_charge_e": -0.2, "Hirshfeld_spin": 0.06}, {"part": "F", "count": 2, "distances_Å": {"W–F": 1.978}, "Hirshfeld_charge_e": -0.35, "Hirshfeld_spin": 0.09}], "angles_degrees": {"F–W–F": [123], "F–W–H": [88, 135], "H–W–H": [91]}, "zero_point_energy_eV": 0.404, "harmonic_wavenumbers_cm⁻¹": "106 267 339 482 516 586 645 1765 1806", "atoms_Å": "W 0.000 0.000 0.000; H 1.113 -1.342 0.203; H 1.336 1.084 -0.349; F -0.918 -0.619 1.639; F -0.959 0.812 -1.527"}}], "notes_on_the_results": {"doubts": ["The singlet of WH2F2 lies too close to its triplet to be sure of its spin.", "The doublet of WH2F2⁻ lies too close to its quartet to be sure of its spin.", "The doublet of WHF2 lies too close to its quartet to be sure of its spin.", "The singlet of WHF2⁻ lies too close to its triplet to be sure of its spin."]}, "run_times": ["search over shapes, conformers and spins, with the learned potential OrbMol-v2, 3 runs (4 to 5 atoms): 14 to 16 s each on 4 vCPUs (AMD EPYC).", "ωB97X-D3(BJ) relaxations of a neutral species, with its vibrations, and its single points in four functionals and with spin–orbit coupling, and its ions at that structure, its Hartree–Fock orbitals and its dipole in small fields, in PySCF, 5 runs (1 to 5 atoms): 6 to 590 s each on 4 vCPUs (AMD EPYC).", "CCSD(T) in a quadruple-zeta basis, in PySCF, 15 runs (4 to 5 atoms): 79 to 553 s each on 8 vCPUs (AMD EPYC).", "search over the ions' shapes, conformers and spins, with the learned potential OrbMol-v2, 3 runs (4 to 5 atoms): 23 to 37 s each on 4 vCPUs (AMD EPYC).", "ωB97X-D3(BJ) relaxations of a cation, with its vibrations, and its single points in four functionals and with spin–orbit coupling, in PySCF, 5 runs (1 to 5 atoms): 4 to 355 s each on 4 vCPUs (AMD EPYC, Intel Xeon).", "ωB97X-D3(BJ) relaxations of an anion, with its vibrations, and its single points in four functionals and with spin–orbit coupling, in PySCF, 5 runs (1 to 5 atoms): 4 to 960 s each on 4 vCPUs (AMD EPYC).", "CCSD(T) in a quadruple-zeta basis, in PySCF, 6 runs (1 atoms): 4 to 8 s each on 4 vCPUs (AMD EPYC)."]}